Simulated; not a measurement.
{"formula": "Bi11Co2O20", "space_group": "P1", "property": "refractive index and optical absorption", "method": {"name": "r²SCAN+U by independent particles, moved to HSE06's gap, without excitons, local fields, phonons or spin–orbit coupling", "program": "dft", "known_error": "We have no test on magnets, and in our tests on 54 other crystals with direct gaps over 1.2 eV, it missed the refractive index measured below the gap by 3% on average."}, "notes": ["In a magnet one shift for all transitions is crude, and those within an ion's own shell, which colour many such crystals, are missing. If p, d or f levels of Bi form a band edge, spin–orbit coupling mixes them, which can brighten a weak or forbidden transition, though not one that parity forbids, and can shrink the spread between polarisations.", "The onsets share the error of HSE06's gap. In our tests on 44 magnetic insulators of 3d metals, HSE06 missed the measured gap, mostly an edge of absorption, by 0.7 eV on average, and was usually too wide.", "The remaining notes are on the crystal's structure and ground state.", "In our tests on oxides, the gap in r²SCAN with a U missed measured ones by 0.5 eV on average, and was about as often too wide as too narrow.", "r²SCAN+U can choose the wrong magnetic order, or give one to a crystal that really has none."], "caution": "The crystal's structure or ground state is in some doubt; see the notes after the results.", "values": {"refractive_index_at_long_wavelengths": 2.36, "electronic_permittivity": 5.55, "refractive_index_at_589_nm": 2.55, "refractive_index_at_589_nm_by_polarisation": {"at 8° from a": 2.46, "nearly perpendicular to the ac plane": 2.54, "at 19° from c": 2.64}, "birefringence_at_long_wavelengths": 0.087, "birefringence_at_589_nm": 0.181, "abbe_number": null, "onset_of_direct_absorption_at_1_per_μm_eV": 2.33, "onset_above_band_gap_eV": 0.1, "onset_of_direct_absorption_at_10_per_μm_eV": 3.26, "direct_absorption_at_589_nm_per_μm": 0, "efficiency_of_an_ideal_solar_cell_0.5_μm_thick_by_direct_absorption_percent": 15.8}, "structure": {"cell": {"a": 9.008, "b": 8.832, "c": 8.599, "alpha": 108.86, "beta": 108.87, "gamma": 110.3}, "sites": [["Bi", "1a", 0, 0, 0], ["Bi", "1a", -0.0145, 0.6416, 0.3332], ["Bi", "1a", 0.1562, 0.1452, 0.6903], ["Bi", "1a", 0.1989, 0.5405, 0.0539], ["Bi", "1a", 0.2898, 0.8361, 0.8247], ["Bi", "1a", 0.3659, 0.0434, 0.3891], ["Bi", "1a", 0.6208, 0.6672, -0.0008], ["Bi", "1a", 0.6521, 0.8225, 0.477], ["Bi", "1a", 0.701, 0.1889, 0.8816], ["Bi", "1a", 0.8025, 0.4956, 0.6784], ["Bi", "1a", 0.8578, 0.1871, 0.3398], ["Co", "1a", 0.345, 0.4348, 0.5166], ["Co", "1a", 0.5001, 0.3642, 0.2126], ["O", "1a", 0.1053, 0.9522, 0.8012], ["O", "1a", 0.1248, 0.221, 0.4245], ["O", "1a", 0.141, 0.7069, 0.9349], ["O", "1a", 0.0853, 0.604, 0.5613], ["O", "1a", 0.2385, 0.7121, 0.3091], ["O", "1a", 0.2569, 0.9856, 0.5777], ["O", "1a", 0.3549, 0.4227, 0.3047], ["O", "1a", 0.3963, 0.5978, 0.7572], ["O", "1a", 0.4477, 0.353, -0.0106], ["O", "1a", 0.5078, 0.3455, 0.5995], ["O", "1a", 0.4907, 0.7382, 0.1733], ["O", "1a", 0.501, 0.1651, 0.2135], ["O", "1a", 0.6155, 0.0754, 0.5494], ["O", "1a", 0.7181, 0.5681, 0.3886], ["O", "1a", 0.7495, 0.9651, 0.0706], ["O", "1a", 0.7821, 0.7239, 0.8169], ["O", "1a", 0.8597, 0.45, 0.9216], ["O", "1a", 0.8707, 0.9553, 0.4428], ["O", "1a", 0.8812, 0.0972, 0.8335], ["O", "1a", 0.8989, 0.3446, 0.1873]], "relaxed_in": "r²SCAN+U (U = 2.3 eV on Co)", "starting_structure": "a calculated one from the Materials Project"}, "ground_state": {"method": "r²SCAN+U", "program": "dft", "energy_above_hull_meV_per_atom": 53, "magnetic_order": "ferrimagnetic", "kind_of_order_is_decided_in_this_method": false}, "notes_on_the_results": {"notes": ["Every transition is moved up by 0.87 eV, which makes the least direct gap 2.23 eV, as in HSE06. That is also its band gap.", "The transition across r²SCAN+U's least direct gap, at Γ, is weak: its Kane energy 2|p|²/m is 0.18 eV, as a mean over polarisations. The first transition at that point whose mean Kane energy is 1 eV or more lies 2.29 eV higher.", "Some polarisation reaches 1 per μm at 2.25 eV, and at 2.49 eV all of them do, a spread of 0.24 eV. The first polarisation lies at 31° from c and the last at 37° from a, 85° apart.", "Up to 9 eV, the mean ε₂, smoothed by 0.1 eV, has peaks of 1.5 at 2.6 eV, 1.8 at 3.4 eV and 7.6 at 6.7 eV.", "The mean index rises by 0.1786 from 656 to 486 nm, for an Abbe number of 8.7, which doesn't count, since the crystal absorbs at or near those wavelengths.", "Sunlight (AM1.5G) offers 10.2 mA/cm² above the band gap of 2.23 eV, of which a film 500 nm thick on a mirror, with no reflection at its front, absorbs 8.9. With only the radiative loss of a perfect absorber with that gap, a film's efficiency would be 15.8%.", "The remaining notes are on the crystal's structure and ground state.", "The crystal's relaxation moved far from the starting structure.", "The magnetic order is undecided, since the lowest states are too close to rank with confidence.", "The gap depends on the order: in r²SCAN+U and on the same k-points, another state, with opposed spins and no net moment, has a gap that is 0.08 eV wider."]}, "run_times": {"this_property": ["HSE06 single point with band energies (33 atoms, 18 k-points, bands at 6 k-points, spin-polarised): 2.1 min on 32 vCPUs (Intel Xeon).", "r²SCAN+U single point with independent-particle optics (33 atoms, 96 k-points, 48-point k-mesh for the optics, 278 bands, k·p interpolation between the k-points, spin-polarised): 7.5 min on 16 vCPUs (Intel Xeon).", "r²SCAN+U single point with independent-particle optics (33 atoms, 96 k-points, 1 k-point for the optics, 54 empty bands, spin-polarised): 11 min on 16 vCPUs (Intel Xeon).", "Together these used 6.1 vCPU-hours."]}}